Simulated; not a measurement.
{"formula": "TlSn5Br12", "space_group": "C2/m", "property": "magnetic ground state among collinear orders", "method": {"name": "r²SCAN+rVV10", "program": "dft", "known_error": "On oxides and halides that come out as metals without a U in our tests, it told rightly whether a magnet has a net moment or is an antiferromagnet in 25 of 44, and gave moments to 32 of 38 that have no magnetic order. Its competing phases and elements may have used any of our builds. Put on one zero, their energies agreed within 0.13 meV per atom in nine of ten, but about one magnetic run in fifty ended in another state."}, "notes": ["The moments are spins alone, and a site's is that within a sphere whose radius is about 0.4 of its atom's shortest bond.", "A label such as Sn2 counts that element's sites, in the structure's order.", "The values with spin–orbit coupling rest on a further run, with no atom moved and the spins started along c. All the others leave it out.", "Without a U, r²SCAN+rVV10 can turn an insulating oxide or halide with moments into a metal.", "r²SCAN+rVV10 can give a metal moments that are too large, or that the real one lacks, and can choose the wrong order."], "caution": "Some of these results are doubtful; see the notes after them.", "structure": {"cell": {"a": 7.566, "b": 13.084, "c": 12.626, "beta": 101.56}, "sites": [["Tl", "2a", 0, 0, 0], ["Sn", "2d", 0, 0.5, 0.5], ["Sn", "4g", 0, 0.3338, 0], ["Sn", "4h", 0, 0.1654, 0.5], ["Br", "4i", 0.1241, 0, 0.3642], ["Br", "4i", 0.3298, 0, 0.8663], ["Br", "8j", 0.1223, 0.3321, 0.3703], ["Br", "8j", 0.232, 0.1882, 0.1323]], "relaxed_in": "r²SCAN+rVV10", "starting_structure": "a calculated one from the Alexandria database"}, "values": {"magnetic_order": "ferromagnetic", "kind_of_order_is_decided_in_this_method": false, "net_moment_μB_per_formula_unit": 1.0, "magnetisation_T": 0.019, "site_moments_μB": {"Sn2": 0.11, "Br2": 0.09, "Br4": 0.1}, "spin_polarisation_at_fermi_level_percent": -79, "whole_band_gap_of_the_insulating_spin_eV": 1.93, "with_spin_orbit": {"net_spin_moment_μB_per_formula_unit": 0.99}, "without_it_on_the_same_k_points": {"net_spin_moment_μB_per_formula_unit": 1.0}, "list_of_orders": [{"order": "parallel spins", "energy_meV_per_magnetic_atom": 0}, {"order": "no moments", "energy_meV_per_magnetic_atom": 4.2}]}, "ground_state": {"method": "r²SCAN+rVV10", "program": "dft", "energy_above_hull_meV_per_atom": 92}, "notes_on_the_results": {"notes": ["By their coarse meshes of k-points, the list's energies can be several meV off.", "The polarisation is averaged over about 0.1 eV, and is negative since it favours the minority spin.", "The magnetic order is undecided, since the lowest states are too close to rank with confidence. One of them has no moments, and the values are for another.", "No state is clearly lower than this one, of those found from six collinear starts. The list's distances and energies, per magnetic atom, are from rougher runs with fewer k-points, on the structure relaxed from parallel spins. With the two compared states relaxed and with the full k-points, the best other state lies 3.3 meV per magnetic atom higher. One rougher run, whose opposed spins are slight within the atomic spheres, ended level with parallel spins, and isn't counted among the other states. The atoms that count as magnetic here are 2/5 of the Sn and half of the Br.", "The ground state's Fermi level lies about 0.2 eV below a gap of about 1.6 eV, with 1 hole between them for every 18 atoms. It is a half-metal, with its gap in the majority spin. The polarisation's average reaches an edge of that gap, so the polarisation isn't a half-metal's 100% in the other spin, and the crystal may only be near one."]}}